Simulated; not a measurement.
{"formula": "BaIn3Bi", "space_group": "I4mm", "property": "optical response and colour of a metal", "method": {"name": "r²SCAN+rVV10", "program": "dft", "known_error": "In our tests on 21 metals, its reflectance near 633 nm missed the measured one by 4 percentage points in the median, but by 19 to 28 in copper, TiN and AuAl₂, and in an earlier test by 38 in VN."}, "notes": ["The spectrum is that of independent particles, without local fields or spin–orbit coupling. The free electrons' damping isn't calculated, but taken as 0.1 eV. The transitions between bands are smeared by 0.1 eV, and their lifetimes, which would smooth peaks and dips, are left out.", "A reflectance is a flat surface's at normal incidence, and the colour is that of its mirror reflection in daylight. They and ε are means over polarisations. The film is free-standing and has that mean ε, and the sunlight is AM1.5G. The sphere is far smaller than the wavelength, and a value for a range is a mean over photon energy. The dip is the lowest clear local minimum from 390 to 750 nm, and its place is only rough.", "The lowest plasmon is taken as the first energy at which ε₁ rises through zero with an ε₂ under 2, or under 5 if that zero is sharp. The strongest peak of energy loss can lie far higher. Over 8 eV ε₁ often grazes zero, so the plasmon can be many eV wide, and another zero could have counted. Its energy hasn't been tested against measurement."], "values": {"unscreened_plasma_energy_of_free_electrons_eV": 3.88, "least_unscreened_plasma_energy_over_polarisations_eV": 3.44, "polarisation_of_plasmon_and_onset": "along c", "lowest_plasmon_eV": 10.24, "interband_onset_eV": null, "reflectance_percent": {"450 nm": 59, "550 nm": 59, "633 nm": 61, "650 nm": 60}, "permittivity_at_633_nm": {"ε1": -5.0, "ε2": 27}, "dip_in_reflectance": {"wavelength_nm": 470, "reflectance_percent": 58}, "interband_ε2": {"0.5 eV": 47, "0.75 eV": 37, "1 eV": 41, "1.25 eV": 35, "1.5 eV": 30, "2 eV": 25, "3 eV": 16, "5 eV": 3.8}, "plasmonic_quality_−ε1/ε2_at_633_nm": 0.18, "colour_CIELAB": {"L*": 82, "a*": 1, "b*": 1, "C*": 2}, "sunlight_absorbed_by_an_opaque_piece_percent": 38, "daylight_through_a_10_nm_film_percent": 20, "width_of_hyperbolic_range_eV": 0.0, "absorption_of_a_small_sphere_in_water_um2_per_um3": {"400 to 700 nm": 13, "700 to 1350 nm": 4.5}, "mean_interband_ε2_from_800_to_2500_nm": 37}, "structure": {"cell": {"a": 4.884, "c": 13.572}, "sites": [["Ba", "2a", 0, 0, 0], ["In", "2a", 0, 0, 0.3706], ["In", "4b", 0, 0.5, 0.2519], ["Bi", "2a", 0, 0, 0.5971]], "relaxed_in": "r²SCAN+rVV10", "starting_structure": "a calculated one from the Alexandria database"}, "ground_state": {"method": "r²SCAN+rVV10", "program": "dft", "energy_above_hull_meV_per_atom": 98, "magnetic_order": "none"}, "notes_on_the_results": {"notes": ["The free electrons' plasma energy is 3.88 eV (3.4 across c and 4.6 along c). The plasmon is given for light polarised along c, where the crystal conducts best. That polarisation's ε₁ first rises through zero at 0.85 eV, but with an ε₂ of 33 that is too damped to count as a plasmon. The lowest zero that is sharp, or has little loss, is the plasmon at 10.24 eV.", "For light polarised along c, the ε₂ of the transitions between bands is already over 1 at 0.3 eV, the lowest energy that is looked at, so no onset is given. A clear window, in which it stays under 1 just above the plasmon, is looked for only where the plasmon lies under 5 eV.", "At 633 nm, by axis, ε is −0.98 + 24i across c and −13 + 33i along c. Depending on the polarisation, it reflects 57% across c and 69% along c, a contrast of 12 points.", "The absorption of a small sphere of it in water has no strong, clear peak between 0.5 and 5 eV, but rises to 109 μm² per μm³ by 5 eV. The sphere's plasmon needs ε₁ near −3.5 and a small ε₂.", "From 0.62 eV to 0.85 eV, ε₁ is negative for one polarisation and positive for another, and that is the widest of several such stretches. But to count as hyperbolic it has to be larger in size than ε₂ in both, and no such range is 0.05 eV wide. Within that stretch it comes nearest at 0.80 eV, where ε is 8.1 + 43i across c and −7.2 + 33i along c."]}, "run_times": {"this_property": ["r²SCAN+rVV10 single point with independent-particle optics (5 atoms, 400 k-points, 200-point k-mesh for the optics, 82 bands, k·p interpolation between the k-points): 56 s on 4 vCPUs (AMD EPYC)."]}}